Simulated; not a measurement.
{"formula": "Ca2PbVCl8", "space_group": "P2/m", "property": "relaxed structure and formation energy", "method": {"name": "r²SCAN+U+rVV10 (U = 1 eV on V)", "program": "dft", "known_error": "On oxides and halides with a U in our tests, it missed measured formation enthalpies by 0.03 eV per atom and volumes by 2% on average. Its competing phases and elements may have used any of our builds. Put on one zero, their energies agreed within 0.13 meV per atom in nine of ten, but about one magnetic run in fifty ended in another state."}, "notes": ["A learned potential took the relaxation's first steps, and DFT finished it. No distortion of lower symmetry was looked for, except any that an order of spins or orbitals brings, so the crystal may be unstable against one.", "The values with spin–orbit coupling rest on a further run, with no atom moved and the spins started along c. All the others leave it out. In our tests on four compounds of Pb, formation energies lay 0.12 eV per atom below measured enthalpies on average without the coupling, and 0.03 below with it.", "The hull is built from a list of measured and predicted phases of these elements, in the same method. Most of those were relaxed by a learned potential and then loosely by DFT, which in a few left the potential's cell as it was.", "The energies of the metals with a U, and of O₂, F₂ and Cl₂, each have a shift that is fitted to measured formation enthalpies.", "A label such as Cl1 counts that element's sites, in the structure's order.", "The formation energy is relative to fcc Ca, fcc Pb, V's fitted energy and Cl₂'s fitted energy.", "Our list of phases has no other structure of this formula, so none was compared.", "Its gap is called direct or indirect in the zone of the magnetic cell, which is twice as large as the crystal's primitive cell and folds its bands.", "In our tests on five chlorides and bromides, the gap in r²SCAN with a U was up to 1.5 eV too narrow.", "With spin–orbit coupling a gap in r²SCAN+U+rVV10 is usually too narrow, so it needn't be nearer the real one than the gap without.", "r²SCAN+U+rVV10 can choose the wrong magnetic order, or give one to a crystal that really has none."], "caution": "Some of these results are doubtful; see the notes after them.", "values": {"formation_energy_eV_per_atom": -2.071, "energy_above_hull_meV_per_atom": 49, "band_gap_eV": 2.92, "gap_is_direct": false, "least_direct_gap_eV": 2.94, "density_g_per_cm3": 3.23, "volume_Å3_per_atom": 26.6, "magnetic_order": "antiferromagnetic", "kind_of_order_is_decided_in_this_method": false, "net_moment_μB_per_formula_unit": 0.0, "formation_energy_with_spin_orbit_eV_per_atom": -2.044, "band_gap_with_spin_orbit_eV": 2.35, "dimensions_of_bonding": 3, "is_polar": false, "nearest_neighbours_Å": {"V–Cl": 2.51, "Ca–Cl": 2.73, "Pb–Cl": 2.83}, "neighbours": {"Ca": "6 Cl (4 at 2.73 and 2 at 2.74 Å) [CaCl₆ octahedron, angles 76 to 98°]", "Pb": "6 Cl (2 at 2.83 and 4 at 2.89 Å) [PbCl₆ octahedron, angles 74 to 106°]", "V": "6 Cl (4 at 2.51 and 2 at 2.55 Å) [VCl₆ octahedron]", "Cl1": "2 Ca at 2.73 Å and 1 Pb at 2.83 Å", "Cl2": "1 V at 2.55 Å and 2 Ca at 2.74 Å", "Cl3": "1 V at 2.51 Å, 1 Ca at 2.73 Å and 1 Pb at 2.89 Å"}, "shortest_distances_of_other_pairs_Å": {"Ca–Ca": 3.92}, "lowest_mixture_of_other_formulas": [{"formula": "CaCl2", "space_group": "Pbca", "share_of_atoms": 0.5, "formation_energy_eV_per_atom": -2.734, "structure_is_by_analogy": true}, {"formula": "PbCl2", "space_group": "Pnma", "share_of_atoms": 0.25, "formation_energy_eV_per_atom": -1.389, "structure_is_from": "the Materials Project"}, {"formula": "VCl2", "space_group": "P-3m1", "share_of_atoms": 0.25, "formation_energy_eV_per_atom": -1.623, "structure_is_from": "the Materials Project"}], "energy_above_that_mixture_meV_per_atom": 49}, "structure": {"cell": {"a": 6.095, "b": 8.22, "c": 6.373, "beta": 90.1}, "sites": [["Ca", "2i", 0, 0.2618, 0], ["Pb", "1g", 0.5, 0, 0.5], ["V", "1h", 0.5, 0.5, 0.5], ["Cl", "2m", 0.235, 0, 0.8647], ["Cl", "2n", 0.2544, 0.5, 0.8243], ["Cl", "4o", 0.264, 0.28, 0.3459]], "relaxed_in": "r²SCAN+U+rVV10 (U = 1 eV on V)", "before_relaxation": {"source": "a calculated one from the Alexandria database", "space_group": "P2/m", "cell": {"a": 6.224, "b": 8.335, "c": 6.438, "beta": 90.15}, "sites": [["Ca", "2i", 0, 0.2631, 0], ["Pb", "1g", 0.5, 0, 0.5], ["V", "1h", 0.5, 0.5, 0.5], ["Cl", "2m", 0.2184, 0, 0.8505], ["Cl", "2n", 0.2412, 0.5, 0.8098], ["Cl", "4o", 0.2807, 0.2822, 0.3348]]}}, "notes_on_the_results": {"notes": ["The lowest orders that were compared lie within 1 meV per magnetic atom of each other, so in this method the crystal would order only below about 10 K, if at all, unless other pairs of spins couple more strongly.", "Through its 6 Cl, Ca shares edges with 2 Ca, and corners with 4 Pb and 4 V. Through its 6 Cl, Pb shares edges with 2 V, and corners with 8 Ca. Through its 6 Cl, V shares edges with 2 Pb, and corners with 8 Ca.", "The CaCl₂ in the mixture lies 10 meV per atom below a measured form, which is in space group Pnnm (COD 1011280).", "The magnetic order is undecided, since the lowest states are too close to rank with confidence.", "The gap depends on the order: in r²SCAN+U+rVV10 and on the same k-points, another state, with a net moment of 3.0 μB per formula unit, has a gap that is 0.15 eV narrower.", "Occupations of the d shells' natural orbitals, out of 1 for each spin, with U = 1 eV on V: V, majority 0.99 × 3, 0.15, 0.14 and minority 0.12, 0.11, 0.03 × 3."]}, "run_times": {"relaxation_and_ground_state": ["The learned potential PET-OMat, first guess at the structure, which DFT may not use (12 atoms): 6 s on 4 vCPUs (AMD EPYC).", "r²SCAN+U+rVV10 single point, 5 runs (12 atoms): from 15 s (24 k-points, light settings) to 23 s (36 k-points, spin-polarised) on 4 vCPUs (Intel Xeon), summing to 84 s.", "r²SCAN+U+rVV10 single point, 9 runs (spin-polarised): from 4 s (24 atoms, 12 k-points, light settings) to 13 s (12 atoms, 108 k-points) on 16 vCPUs, summing to 77 s.", "r²SCAN+U+rVV10 relaxation (12 atoms, 36 k-points, spin-polarised, 6 steps): 9 s on 16 vCPUs (AMD EPYC).", "r²SCAN+U+rVV10 single point with band energies, 3 runs (24 atoms, spin-polarised): from 20 s (54 k-points, bands at 38 k-points) to 49 s (54 k-points, bands at 40 k-points) on 16 vCPUs, summing to 91 s.", "r²SCAN+U+rVV10+SOC single point with band energies, 2 runs (24 atoms, 12 k-points): 44 s (with a search for the band edges over many further k-points) and 84 s (bands at 10 k-points) on 16 vCPUs (Intel Xeon).", "Together these used 87 vCPU-minutes."]}}